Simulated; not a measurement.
{"series": "A free film of ZrO2, 6 layers of cations thick, with 4 in each, at its crystal's own lattice, doped with 1 × (1 Al for Zr and 1 interstitial H) in the cell", "what_changes": "the phase and its face", "about": "These values are gathered from the members' own records, and the series may have further members that aren't given here. A pair of members is compared in the methods that have both. The methods disagree on it if two put it in opposite orders, each by more than any stated margin, and it's otherwise too close to tell if one is within that margin. Signs are counted likewise. A percentage is null where the mean size is within the margin. Agreement between methods doesn't show that they're right.", "quantities": [{"quantity": "the segregation energy from the middle to the top layer, in eV for each atom of the first-named dopant", "methods_and_checks": ["Single points, in VASP unless another code is named, on r²SCAN+rVV10 structures that the learned potential PET-MAD searched, at 0 K with static nuclei. One-shot HSE06 is HSE06's energy and levels on r²SCAN+rVV10's orbitals, without self-consistency. Each member is in the lowest form that was found to keep its phase and its dopants' depth, and their sites in those needn't be alike. r²SCAN+rVV10's segregation energies, against 4 estimated from annealed surfaces (Y in ZrO2 and Al2O3, Ca in MgO and Mg in Al2O3): 143% off on average (our mark is 50%), and 3 are too large in size; 4 of 4 have the right sign. This missed our marks. Their trends across dopants, and the solution energies, are unchecked. A search with twice the effort, from another seed, found a lower form, by over 0.05 eV a cell, in 3 of 35 of the dopants' depths that keep their phase. The largest gain was 1.05 eV a cell, or 70% of their mean solution energy."], "members": [{"member": "antipolar orthorhombic (Pbca), (001)", "note": "Its record lists doubts. With the dopants in the second layer, the H has ended at the top face, so the values there include its own segregation. Both faces are grooved, as each outer plane has only half of its cations, in ridges. The layers here are equal groups of cations in order of height, so the top one is the ridge and half of the plane under it, and the second has the rest of that plane and half of the next. The middle has that one's other half, so a dopant there can lie as near a face as one in the second layer. Depths count from halfway up the ridge.", "r²SCAN+rVV10": -1.941, "r²SCAN": -1.831, "PBEsol": -1.625, "LDA": -1.804, "one-shot HSE06": -1.793}, {"member": "monoclinic (P2₁/c), (-111)", "r²SCAN+rVV10": -1.223, "r²SCAN": -1.222, "PBEsol": -1.126, "LDA": -1.139, "one-shot HSE06": -1.282}, {"member": "monoclinic (P2₁/c), (001)", "note": "Its record lists doubts.", "r²SCAN+rVV10": -1.917, "r²SCAN": -1.926, "PBEsol": -1.695, "LDA": -1.79, "one-shot HSE06": -2.056}, {"member": "monoclinic (P2₁/c), (111)", "note": "Its record lists doubts.", "r²SCAN+rVV10": -0.956, "r²SCAN": -0.932, "PBEsol": -0.9, "LDA": -1.038, "one-shot HSE06": -1.104}, {"member": "polar orthorhombic (Pca2₁), (001), with 2 × (OH⁻ added on the polarisation's positive face and H⁺ added on its negative one)", "note": "Its top is the polarisation's negative face.", "r²SCAN+rVV10": -1.375, "r²SCAN": -1.335, "PBEsol": -1.282, "LDA": -1.337, "one-shot HSE06": -1.435}, {"member": "polar orthorhombic (Pca2₁), (010)", "note": "Its record lists doubts.", "r²SCAN+rVV10": -1.208, "r²SCAN": -1.219, "PBEsol": -1.07, "LDA": -1.122, "one-shot HSE06": -1.417}, {"member": "polar orthorhombic (Pca2₁), (100)", "note": "Its record lists doubts. With the dopants in the second layer, it was found to keep its phase only in another form than like films', far above one that doesn't, so no value here counts from there.", "r²SCAN+rVV10": -1.577, "r²SCAN": -1.541, "PBEsol": -1.481, "LDA": -1.582, "one-shot HSE06": -1.702}, {"member": "polar orthorhombic (Pca2₁), (111), with 1 × (OH⁻ added on the polarisation's positive face and H⁺ added on its negative one)", "note": "Its record lists doubts. Its top is the polarisation's negative face.", "r²SCAN+rVV10": -1.149, "r²SCAN": -1.126, "PBEsol": -1.198, "LDA": -1.36, "one-shot HSE06": -1.24}, {"member": "tetragonal (P4₂/nmc), (101)", "note": "Its record lists doubts.", "r²SCAN+rVV10": -1.584, "r²SCAN": -1.592, "PBEsol": -1.466, "LDA": -1.435, "one-shot HSE06": -1.677}], "agreement": {"margin": 0.03, "all methods": {"on_each_member's_sign": {"agree": 9, "disagree": 0}, "on_each_pair's_order": {"agree": 29, "disagree": 4, "too_close_to_tell": 3}}, "r²SCAN against r²SCAN+rVV10": {"on_each_member's_sign": {"agree": 9, "disagree": 0}, "on_each_pair's_order": {"agree": 33, "disagree": 0, "too_close_to_tell": 3}, "mean_difference": 0.0229, "mean_absolute_difference_as_percent_of_the_mean_size": 2.0, "mean_absolute_difference_in_changes_between_members_as_percent_of_their_mean_size": 10.1}, "PBEsol against r²SCAN+rVV10": {"on_each_member's_sign": {"agree": 9, "disagree": 0}, "on_each_pair's_order": {"agree": 31, "disagree": 2, "too_close_to_tell": 3}, "mean_difference": 0.121, "mean_absolute_difference_as_percent_of_the_mean_size": 9.2, "mean_absolute_difference_in_changes_between_members_as_percent_of_their_mean_size": 28.2}, "LDA against r²SCAN+rVV10": {"on_each_member's_sign": {"agree": 9, "disagree": 0}, "on_each_pair's_order": {"agree": 30, "disagree": 2, "too_close_to_tell": 4}, "mean_difference": 0.0359, "mean_absolute_difference_as_percent_of_the_mean_size": 7.1, "mean_absolute_difference_in_changes_between_members_as_percent_of_their_mean_size": 32.8}, "one-shot HSE06 against r²SCAN+rVV10": {"on_each_member's_sign": {"agree": 9, "disagree": 0}, "on_each_pair's_order": {"agree": 32, "disagree": 0, "too_close_to_tell": 4}, "mean_difference": -0.0862, "mean_absolute_difference_as_percent_of_the_mean_size": 8.3, "mean_absolute_difference_in_changes_between_members_as_percent_of_their_mean_size": 25.7}}}, {"quantity": "the segregation energy from the middle to the second layer, in eV for each atom of the first-named dopant", "methods_and_checks": ["Single points, in VASP unless another code is named, on r²SCAN+rVV10 structures that the learned potential PET-MAD searched, at 0 K with static nuclei. One-shot HSE06 is HSE06's energy and levels on r²SCAN+rVV10's orbitals, without self-consistency. Each member is in the lowest form that was found to keep its phase and its dopants' depth, and their sites in those needn't be alike. r²SCAN+rVV10's segregation energies, against 4 estimated from annealed surfaces (Y in ZrO2 and Al2O3, Ca in MgO and Mg in Al2O3): 143% off on average (our mark is 50%), and 3 are too large in size; 4 of 4 have the right sign. This missed our marks. Their trends across dopants, and the solution energies, are unchecked. A search with twice the effort, from another seed, found a lower form, by over 0.05 eV a cell, in 3 of 35 of the dopants' depths that keep their phase. The largest gain was 1.05 eV a cell, or 70% of their mean solution energy."], "members": [{"member": "antipolar orthorhombic (Pbca), (001)", "note": "Its record lists doubts. With the dopants in the second layer, the H has ended at the top face, so the values there include its own segregation. Both faces are grooved, as each outer plane has only half of its cations, in ridges. The layers here are equal groups of cations in order of height, so the top one is the ridge and half of the plane under it, and the second has the rest of that plane and half of the next. The middle has that one's other half, so a dopant there can lie as near a face as one in the second layer. Depths count from halfway up the ridge.", "r²SCAN+rVV10": -1.677, "r²SCAN": -1.621, "PBEsol": -1.491, "LDA": -1.591, "one-shot HSE06": -1.62}, {"member": "monoclinic (P2₁/c), (-111)", "r²SCAN+rVV10": -0.241, "r²SCAN": -0.232, "PBEsol": -0.21, "LDA": -0.205, "one-shot HSE06": -0.226}, {"member": "monoclinic (P2₁/c), (001)", "note": "Its record lists doubts.", "r²SCAN+rVV10": -0.831, "r²SCAN": -0.835, "PBEsol": -0.734, "LDA": -0.74, "one-shot HSE06": -0.852}, {"member": "monoclinic (P2₁/c), (111)", "note": "Its record lists doubts.", "r²SCAN+rVV10": -0.294, "r²SCAN": -0.262, "PBEsol": -0.3, "LDA": -0.414, "one-shot HSE06": -0.296}, {"member": "polar orthorhombic (Pca2₁), (010)", "note": "Its record lists doubts.", "r²SCAN+rVV10": -0.678, "r²SCAN": -0.701, "PBEsol": -0.607, "LDA": -0.668, "one-shot HSE06": -0.829}, {"member": "polar orthorhombic (Pca2₁), (100)", "note": "Its record lists doubts. With the dopants in the second layer, it was found to keep its phase only in another form than like films', far above one that doesn't, so no value here counts from there."}, {"member": "tetragonal (P4₂/nmc), (101)", "note": "Its record lists doubts.", "r²SCAN+rVV10": -0.508, "r²SCAN": -0.549, "PBEsol": -0.492, "LDA": -0.369, "one-shot HSE06": -0.554}], "agreement": {"margin": 0.03, "all methods": {"on_each_member's_sign": {"agree": 6, "disagree": 0}, "on_each_pair's_order": {"agree": 12, "disagree": 1, "too_close_to_tell": 2}}, "r²SCAN against r²SCAN+rVV10": {"on_each_member's_sign": {"agree": 6, "disagree": 0}, "on_each_pair's_order": {"agree": 14, "disagree": 0, "too_close_to_tell": 1}, "mean_difference": 0.00483, "mean_absolute_difference_as_percent_of_the_mean_size": 3.9, "mean_absolute_difference_in_changes_between_members_as_percent_of_their_mean_size": 7.4}, "PBEsol against r²SCAN+rVV10": {"on_each_member's_sign": {"agree": 6, "disagree": 0}, "on_each_pair's_order": {"agree": 15, "disagree": 0}, "mean_difference": 0.0658, "mean_absolute_difference_as_percent_of_the_mean_size": 9.6, "mean_absolute_difference_in_changes_between_members_as_percent_of_their_mean_size": 13.9}, "LDA against r²SCAN+rVV10": {"on_each_member's_sign": {"agree": 6, "disagree": 0}, "on_each_pair's_order": {"agree": 14, "disagree": 1}, "mean_difference": 0.0403, "mean_absolute_difference_as_percent_of_the_mean_size": 11.4, "mean_absolute_difference_in_changes_between_members_as_percent_of_their_mean_size": 17.7}, "one-shot HSE06 against r²SCAN+rVV10": {"on_each_member's_sign": {"agree": 6, "disagree": 0}, "on_each_pair's_order": {"agree": 14, "disagree": 0, "too_close_to_tell": 1}, "mean_difference": -0.0247, "mean_absolute_difference_as_percent_of_the_mean_size": 6.9, "mean_absolute_difference_in_changes_between_members_as_percent_of_their_mean_size": 13.9}}}, {"quantity": "the segregation energy from the second to the top layer, in eV for each atom of the first-named dopant", "methods_and_checks": ["Single points, in VASP unless another code is named, on r²SCAN+rVV10 structures that the learned potential PET-MAD searched, at 0 K with static nuclei. One-shot HSE06 is HSE06's energy and levels on r²SCAN+rVV10's orbitals, without self-consistency. Each member is in the lowest form that was found to keep its phase and its dopants' depth, and their sites in those needn't be alike. r²SCAN+rVV10's segregation energies, against 4 estimated from annealed surfaces (Y in ZrO2 and Al2O3, Ca in MgO and Mg in Al2O3): 143% off on average (our mark is 50%), and 3 are too large in size; 4 of 4 have the right sign. This missed our marks. Their trends across dopants, and the solution energies, are unchecked. A search with twice the effort, from another seed, found a lower form, by over 0.05 eV a cell, in 3 of 35 of the dopants' depths that keep their phase. The largest gain was 1.05 eV a cell, or 70% of their mean solution energy."], "members": [{"member": "antipolar orthorhombic (Pbca), (001)", "note": "Its record lists doubts. With the dopants in the second layer, the H has ended at the top face, so the values there include its own segregation. Both faces are grooved, as each outer plane has only half of its cations, in ridges. The layers here are equal groups of cations in order of height, so the top one is the ridge and half of the plane under it, and the second has the rest of that plane and half of the next. The middle has that one's other half, so a dopant there can lie as near a face as one in the second layer. Depths count from halfway up the ridge.", "r²SCAN+rVV10": -0.264, "r²SCAN": -0.21, "PBEsol": -0.135, "LDA": -0.212, "one-shot HSE06": -0.172}, {"member": "monoclinic (P2₁/c), (-111)", "r²SCAN+rVV10": -0.981, "r²SCAN": -0.991, "PBEsol": -0.916, "LDA": -0.934, "one-shot HSE06": -1.057}, {"member": "monoclinic (P2₁/c), (001)", "note": "Its record lists doubts.", "r²SCAN+rVV10": -1.086, "r²SCAN": -1.091, "PBEsol": -0.961, "LDA": -1.05, "one-shot HSE06": -1.205}, {"member": "monoclinic (P2₁/c), (111)", "note": "Its record lists doubts.", "r²SCAN+rVV10": -0.662, "r²SCAN": -0.67, "PBEsol": -0.599, "LDA": -0.624, "one-shot HSE06": -0.808}, {"member": "polar orthorhombic (Pca2₁), (010)", "note": "Its record lists doubts.", "r²SCAN+rVV10": -0.53, "r²SCAN": -0.518, "PBEsol": -0.463, "LDA": -0.453, "one-shot HSE06": -0.588}, {"member": "polar orthorhombic (Pca2₁), (100)", "note": "Its record lists doubts. With the dopants in the second layer, it was found to keep its phase only in another form than like films', far above one that doesn't, so no value here counts from there."}, {"member": "tetragonal (P4₂/nmc), (101)", "note": "Its record lists doubts.", "r²SCAN+rVV10": -1.077, "r²SCAN": -1.043, "PBEsol": -0.975, "LDA": -1.066, "one-shot HSE06": -1.123}], "agreement": {"margin": 0.03, "all methods": {"on_each_member's_sign": {"agree": 6, "disagree": 0}, "on_each_pair's_order": {"agree": 14, "disagree": 0, "too_close_to_tell": 1}}, "r²SCAN against r²SCAN+rVV10": {"on_each_member's_sign": {"agree": 6, "disagree": 0}, "on_each_pair's_order": {"agree": 14, "disagree": 0, "too_close_to_tell": 1}, "mean_difference": 0.0128, "mean_absolute_difference_as_percent_of_the_mean_size": 2.7, "mean_absolute_difference_in_changes_between_members_as_percent_of_their_mean_size": 7.6}, "PBEsol against r²SCAN+rVV10": {"on_each_member's_sign": {"agree": 6, "disagree": 0}, "on_each_pair's_order": {"agree": 14, "disagree": 0, "too_close_to_tell": 1}, "mean_difference": 0.0918, "mean_absolute_difference_as_percent_of_the_mean_size": 12.0, "mean_absolute_difference_in_changes_between_members_as_percent_of_their_mean_size": 9.0}, "LDA against r²SCAN+rVV10": {"on_each_member's_sign": {"agree": 6, "disagree": 0}, "on_each_pair's_order": {"agree": 14, "disagree": 0, "too_close_to_tell": 1}, "mean_difference": 0.0435, "mean_absolute_difference_as_percent_of_the_mean_size": 5.7, "mean_absolute_difference_in_changes_between_members_as_percent_of_their_mean_size": 6.4}, "one-shot HSE06 against r²SCAN+rVV10": {"on_each_member's_sign": {"agree": 6, "disagree": 0}, "on_each_pair's_order": {"agree": 14, "disagree": 0, "too_close_to_tell": 1}, "mean_difference": -0.0588, "mean_absolute_difference_as_percent_of_the_mean_size": 11.7, "mean_absolute_difference_in_changes_between_members_as_percent_of_their_mean_size": 23.5}}}, {"quantity": "the solution energy in the middle, against the dopants' and the host's own compounds and free H2O at 0 K, in eV for each atom of the first-named dopant", "methods_and_checks": ["Single points, in VASP unless another code is named, on r²SCAN+rVV10 structures that the learned potential PET-MAD searched, at 0 K with static nuclei. One-shot HSE06 is HSE06's energy and levels on r²SCAN+rVV10's orbitals, without self-consistency. Each member is in the lowest form that was found to keep its phase and its dopants' depth, and their sites in those needn't be alike. r²SCAN+rVV10's segregation energies, against 4 estimated from annealed surfaces (Y in ZrO2 and Al2O3, Ca in MgO and Mg in Al2O3): 143% off on average (our mark is 50%), and 3 are too large in size; 4 of 4 have the right sign. This missed our marks. Their trends across dopants, and the solution energies, are unchecked. A search with twice the effort, from another seed, found a lower form, by over 0.05 eV a cell, in 3 of 35 of the dopants' depths that keep their phase. The largest gain was 1.05 eV a cell, or 70% of their mean solution energy."], "members": [{"member": "antipolar orthorhombic (Pbca), (001)", "note": "Its record lists doubts. With the dopants in the second layer, the H has ended at the top face, so the values there include its own segregation. Both faces are grooved, as each outer plane has only half of its cations, in ridges. The layers here are equal groups of cations in order of height, so the top one is the ridge and half of the plane under it, and the second has the rest of that plane and half of the next. The middle has that one's other half, so a dopant there can lie as near a face as one in the second layer. Depths count from halfway up the ridge.", "r²SCAN+rVV10": 1.026, "r²SCAN": 1.017, "PBEsol": 0.934, "LDA": 0.917, "one-shot HSE06": 1.108}, {"member": "monoclinic (P2₁/c), (-111)", "r²SCAN+rVV10": 1.102, "r²SCAN": 1.117, "PBEsol": 1.055, "LDA": 0.979, "one-shot HSE06": 1.217}, {"member": "monoclinic (P2₁/c), (001)", "note": "Its record lists doubts.", "r²SCAN+rVV10": 0.766, "r²SCAN": 0.802, "PBEsol": 0.762, "LDA": 0.705, "one-shot HSE06": 0.964}, {"member": "monoclinic (P2₁/c), (111)", "note": "Its record lists doubts.", "r²SCAN+rVV10": 0.995, "r²SCAN": 1.003, "PBEsol": 1.01, "LDA": 1.007, "one-shot HSE06": 1.163}, {"member": "polar orthorhombic (Pca2₁), (001), with 2 × (OH⁻ added on the polarisation's positive face and H⁺ added on its negative one)", "note": "Its top is the polarisation's negative face.", "r²SCAN+rVV10": 0.553, "r²SCAN": 0.561, "PBEsol": 0.497, "LDA": 0.412, "one-shot HSE06": 0.674}, {"member": "polar orthorhombic (Pca2₁), (010)", "note": "Its record lists doubts.", "r²SCAN+rVV10": 0.274, "r²SCAN": 0.317, "PBEsol": 0.291, "LDA": 0.204, "one-shot HSE06": 0.567}, {"member": "polar orthorhombic (Pca2₁), (100)", "note": "Its record lists doubts. With the dopants in the second layer, it was found to keep its phase only in another form than like films', far above one that doesn't, so no value here counts from there.", "r²SCAN+rVV10": 0.535, "r²SCAN": 0.527, "PBEsol": 0.528, "LDA": 0.503, "one-shot HSE06": 0.655}, {"member": "polar orthorhombic (Pca2₁), (111), with 1 × (OH⁻ added on the polarisation's positive face and H⁺ added on its negative one)", "note": "Its record lists doubts. Its top is the polarisation's negative face.", "r²SCAN+rVV10": 0.973, "r²SCAN": 0.97, "PBEsol": 0.894, "LDA": 0.817, "one-shot HSE06": 1.059}, {"member": "tetragonal (P4₂/nmc), (101)", "note": "Its record lists doubts.", "r²SCAN+rVV10": 1.27, "r²SCAN": 1.262, "PBEsol": 1.2, "LDA": 1.178, "one-shot HSE06": 1.372}], "agreement": {"margin": 0.03, "all methods": {"on_each_member's_sign": {"agree": 9, "disagree": 0}, "on_each_pair's_order": {"agree": 32, "disagree": 2, "too_close_to_tell": 2}}, "r²SCAN against r²SCAN+rVV10": {"on_each_member's_sign": {"agree": 9, "disagree": 0}, "on_each_pair's_order": {"agree": 33, "disagree": 0, "too_close_to_tell": 3}, "mean_difference": 0.00911, "mean_absolute_difference_as_percent_of_the_mean_size": 1.8, "mean_absolute_difference_in_changes_between_members_as_percent_of_their_mean_size": 5.8}, "PBEsol against r²SCAN+rVV10": {"on_each_member's_sign": {"agree": 9, "disagree": 0}, "on_each_pair's_order": {"agree": 33, "disagree": 1, "too_close_to_tell": 2}, "mean_difference": -0.0359, "mean_absolute_difference_as_percent_of_the_mean_size": 5.2, "mean_absolute_difference_in_changes_between_members_as_percent_of_their_mean_size": 13.1}, "LDA against r²SCAN+rVV10": {"on_each_member's_sign": {"agree": 9, "disagree": 0}, "on_each_pair's_order": {"agree": 32, "disagree": 1, "too_close_to_tell": 3}, "mean_difference": -0.0858, "mean_absolute_difference_as_percent_of_the_mean_size": 10.6, "mean_absolute_difference_in_changes_between_members_as_percent_of_their_mean_size": 16.9}, "one-shot HSE06 against r²SCAN+rVV10": {"on_each_member's_sign": {"agree": 9, "disagree": 0}, "on_each_pair's_order": {"agree": 33, "disagree": 1, "too_close_to_tell": 2}, "mean_difference": 0.143, "mean_absolute_difference_as_percent_of_the_mean_size": 17.1, "mean_absolute_difference_in_changes_between_members_as_percent_of_their_mean_size": 19.2}}}, {"quantity": "the solution energy in the top layer, against the dopants' and the host's own compounds and free H2O at 0 K, in eV for each atom of the first-named dopant", "methods_and_checks": ["Single points, in VASP unless another code is named, on r²SCAN+rVV10 structures that the learned potential PET-MAD searched, at 0 K with static nuclei. One-shot HSE06 is HSE06's energy and levels on r²SCAN+rVV10's orbitals, without self-consistency. Each member is in the lowest form that was found to keep its phase and its dopants' depth, and their sites in those needn't be alike. r²SCAN+rVV10's segregation energies, against 4 estimated from annealed surfaces (Y in ZrO2 and Al2O3, Ca in MgO and Mg in Al2O3): 143% off on average (our mark is 50%), and 3 are too large in size; 4 of 4 have the right sign. This missed our marks. Their trends across dopants, and the solution energies, are unchecked. A search with twice the effort, from another seed, found a lower form, by over 0.05 eV a cell, in 3 of 35 of the dopants' depths that keep their phase. The largest gain was 1.05 eV a cell, or 70% of their mean solution energy."], "members": [{"member": "antipolar orthorhombic (Pbca), (001)", "note": "Its record lists doubts. With the dopants in the second layer, the H has ended at the top face, so the values there include its own segregation. Both faces are grooved, as each outer plane has only half of its cations, in ridges. The layers here are equal groups of cations in order of height, so the top one is the ridge and half of the plane under it, and the second has the rest of that plane and half of the next. The middle has that one's other half, so a dopant there can lie as near a face as one in the second layer. Depths count from halfway up the ridge.", "r²SCAN+rVV10": -0.915, "r²SCAN": -0.814, "PBEsol": -0.691, "LDA": -0.887, "one-shot HSE06": -0.685}, {"member": "monoclinic (P2₁/c), (-111)", "r²SCAN+rVV10": -0.121, "r²SCAN": -0.105, "PBEsol": -0.071, "LDA": -0.159, "one-shot HSE06": -0.065}, {"member": "monoclinic (P2₁/c), (001)", "note": "Its record lists doubts.", "r²SCAN+rVV10": -1.15, "r²SCAN": -1.124, "PBEsol": -0.933, "LDA": -1.085, "one-shot HSE06": -1.092}, {"member": "monoclinic (P2₁/c), (111)", "note": "Its record lists doubts.", "r²SCAN+rVV10": 0.038, "r²SCAN": 0.071, "PBEsol": 0.11, "LDA": -0.03, "one-shot HSE06": 0.059}, {"member": "polar orthorhombic (Pca2₁), (001), with 2 × (OH⁻ added on the polarisation's positive face and H⁺ added on its negative one)", "note": "Its top is the polarisation's negative face.", "r²SCAN+rVV10": -0.823, "r²SCAN": -0.774, "PBEsol": -0.785, "LDA": -0.925, "one-shot HSE06": -0.762}, {"member": "polar orthorhombic (Pca2₁), (010)", "note": "Its record lists doubts.", "r²SCAN+rVV10": -0.935, "r²SCAN": -0.902, "PBEsol": -0.779, "LDA": -0.918, "one-shot HSE06": -0.85}, {"member": "polar orthorhombic (Pca2₁), (100)", "note": "Its record lists doubts. With the dopants in the second layer, it was found to keep its phase only in another form than like films', far above one that doesn't, so no value here counts from there.", "r²SCAN+rVV10": -1.042, "r²SCAN": -1.014, "PBEsol": -0.953, "LDA": -1.079, "one-shot HSE06": -1.047}, {"member": "polar orthorhombic (Pca2₁), (111), with 1 × (OH⁻ added on the polarisation's positive face and H⁺ added on its negative one)", "note": "Its record lists doubts. Its top is the polarisation's negative face.", "r²SCAN+rVV10": -0.176, "r²SCAN": -0.156, "PBEsol": -0.304, "LDA": -0.543, "one-shot HSE06": -0.181}, {"member": "tetragonal (P4₂/nmc), (101)", "note": "Its record lists doubts.", "r²SCAN+rVV10": -0.315, "r²SCAN": -0.33, "PBEsol": -0.266, "LDA": -0.256, "one-shot HSE06": -0.305}], "agreement": {"margin": 0.03, "all methods": {"on_each_member's_sign": {"agree": 8, "disagree": 0, "too_close_to_tell": 1}, "on_each_pair's_order": {"agree": 31, "disagree": 2, "too_close_to_tell": 3}}, "r²SCAN against r²SCAN+rVV10": {"on_each_member's_sign": {"agree": 9, "disagree": 0}, "on_each_pair's_order": {"agree": 35, "disagree": 0, "too_close_to_tell": 1}, "mean_difference": 0.0323, "mean_absolute_difference_as_percent_of_the_mean_size": 5.8, "mean_absolute_difference_in_changes_between_members_as_percent_of_their_mean_size": 6.2}, "PBEsol against r²SCAN+rVV10": {"on_each_member's_sign": {"agree": 9, "disagree": 0}, "on_each_pair's_order": {"agree": 31, "disagree": 2, "too_close_to_tell": 3}, "mean_difference": 0.0852, "mean_absolute_difference_as_percent_of_the_mean_size": 18.5, "mean_absolute_difference_in_changes_between_members_as_percent_of_their_mean_size": 22.8}, "LDA against r²SCAN+rVV10": {"on_each_member's_sign": {"agree": 8, "disagree": 0, "too_close_to_tell": 1}, "on_each_pair's_order": {"agree": 31, "disagree": 2, "too_close_to_tell": 3}, "mean_difference": -0.0492, "mean_absolute_difference_as_percent_of_the_mean_size": 14.2, "mean_absolute_difference_in_changes_between_members_as_percent_of_their_mean_size": 25.5}, "one-shot HSE06 against r²SCAN+rVV10": {"on_each_member's_sign": {"agree": 9, "disagree": 0}, "on_each_pair's_order": {"agree": 34, "disagree": 1, "too_close_to_tell": 1}, "mean_difference": 0.0568, "mean_absolute_difference_as_percent_of_the_mean_size": 9.6, "mean_absolute_difference_in_changes_between_members_as_percent_of_their_mean_size": 14.0}}}, {"quantity": "the change in the top's vacuum level over the bottom's, with the dopants in the top layer, in eV", "methods_and_checks": [{"for": ["antipolar orthorhombic (Pbca), (001)", "monoclinic (P2₁/c), (-111)", "monoclinic (P2₁/c), (001)", "monoclinic (P2₁/c), (111)", "polar orthorhombic (Pca2₁), (010)", "polar orthorhombic (Pca2₁), (100)", "tetragonal (P4₂/nmc), (101)"], "about": "Single points, in VASP unless another code is named, on r²SCAN+rVV10 structures that the learned potential PET-MAD searched, at 0 K with static nuclei. One-shot HSE06 is HSE06's energy and levels on r²SCAN+rVV10's orbitals, without self-consistency. Each member is in the lowest form that was found to keep its phase and its dopants' depth, and their sites in those needn't be alike. It hasn't been checked against measurements. A search with twice the effort, from another seed, found a lower form, by over 0.05 eV a cell, in 3 of 35 of the dopants' depths that keep their phase. The largest gain was 1.05 eV a cell, or 70% of their mean solution energy. A doped film often has several nearly tied forms, and which is lowest can change the vacuum's step by 1 eV, or as much as its whole size."}, {"for": ["polar orthorhombic (Pca2₁), (001), with 2 × (OH⁻ added on the polarisation's positive face and H⁺ added on its negative one)", "polar orthorhombic (Pca2₁), (111), with 1 × (OH⁻ added on the polarisation's positive face and H⁺ added on its negative one)"], "about": "Single points, in VASP unless another code is named, on r²SCAN+rVV10 structures that the learned potential PET-MAD searched, at 0 K with static nuclei. One-shot HSE06 is HSE06's energy and levels on r²SCAN+rVV10's orbitals, without self-consistency. Each member is in the lowest form that was found to keep its phase and its dopants' depth, and their sites in those needn't be alike. It hasn't been checked against measurements. A search with twice the effort, from another seed, found a lower form, by over 0.05 eV a cell, in 3 of 35 of the dopants' depths that keep their phase. The largest gain was 1.05 eV a cell, or 70% of their mean solution energy. With hydrogen on the faces, the levels depend on which of several nearly tied arrangements is lowest. In 33 of our first 94 watered films with several forms, those within 0.1 eV of each other differed by over 0.5 eV in the vacuum's step, and by up to 1.9 eV, or 30% of an ionisation energy. A doped film often has several nearly tied forms, and which is lowest can change the vacuum's step by 1 eV, or as much as its whole size."}], "members": [{"member": "antipolar orthorhombic (Pbca), (001)", "note": "Its record lists doubts. With the dopants in the second layer, the H has ended at the top face, so the values there include its own segregation. Both faces are grooved, as each outer plane has only half of its cations, in ridges. The layers here are equal groups of cations in order of height, so the top one is the ridge and half of the plane under it, and the second has the rest of that plane and half of the next. The middle has that one's other half, so a dopant there can lie as near a face as one in the second layer. Depths count from halfway up the ridge.", "r²SCAN+rVV10": -0.93, "r²SCAN": -0.93, "PBEsol": -0.88, "LDA": -0.89}, {"member": "monoclinic (P2₁/c), (-111)", "r²SCAN+rVV10": -0.21, "r²SCAN": -0.21, "PBEsol": -0.22, "LDA": -0.23}, {"member": "monoclinic (P2₁/c), (001)", "note": "Its record lists doubts. "}, {"member": "monoclinic (P2₁/c), (111)", "note": "Its record lists doubts.", "r²SCAN+rVV10": -0.4, "r²SCAN": -0.4, "PBEsol": -0.4, "LDA": -0.42}, {"member": "polar orthorhombic (Pca2₁), (001), with 2 × (OH⁻ added on the polarisation's positive face and H⁺ added on its negative one)", "note": "Its top is the polarisation's negative face.", "r²SCAN+rVV10": 1.42, "r²SCAN": 1.42, "PBEsol": 1.35, "LDA": 1.37}, {"member": "polar orthorhombic (Pca2₁), (010)", "note": "Its record lists doubts.", "r²SCAN+rVV10": -0.9, "r²SCAN": -0.9, "PBEsol": -0.87, "LDA": -0.89}, {"member": "polar orthorhombic (Pca2₁), (100)", "note": "Its record lists doubts. With the dopants in the second layer, it was found to keep its phase only in another form than like films', far above one that doesn't, so no value here counts from there.", "r²SCAN+rVV10": -0.01, "r²SCAN": 0.0, "PBEsol": -0.08, "LDA": -0.1}, {"member": "polar orthorhombic (Pca2₁), (111), with 1 × (OH⁻ added on the polarisation's positive face and H⁺ added on its negative one)", "note": "Its record lists doubts. Its top is the polarisation's negative face.", "r²SCAN+rVV10": 0.72, "r²SCAN": 0.73, "PBEsol": 0.7, "LDA": 0.71}, {"member": "tetragonal (P4₂/nmc), (101)", "note": "Its record lists doubts.", "r²SCAN+rVV10": -0.45, "r²SCAN": -0.45, "PBEsol": -0.46, "LDA": -0.48}]}, {"quantity": "the segregation energy from the middle to the bottom layer, in eV for each atom of the first-named dopant", "methods_and_checks": ["Single points, in VASP unless another code is named, on r²SCAN+rVV10 structures that the learned potential PET-MAD searched, at 0 K with static nuclei. One-shot HSE06 is HSE06's energy and levels on r²SCAN+rVV10's orbitals, without self-consistency. Each member is in the lowest form that was found to keep its phase and its dopants' depth, and their sites in those needn't be alike. r²SCAN+rVV10's segregation energies, against 4 estimated from annealed surfaces (Y in ZrO2 and Al2O3, Ca in MgO and Mg in Al2O3): 143% off on average (our mark is 50%), and 3 are too large in size; 4 of 4 have the right sign. This missed our marks. Their trends across dopants, and the solution energies, are unchecked. A search with twice the effort, from another seed, found a lower form, by over 0.05 eV a cell, in 3 of 35 of the dopants' depths that keep their phase. The largest gain was 1.05 eV a cell, or 70% of their mean solution energy."], "members": [{"member": "polar orthorhombic (Pca2₁), (001), with 2 × (OH⁻ added on the polarisation's positive face and H⁺ added on its negative one)", "note": "Its top is the polarisation's negative face.", "r²SCAN+rVV10": -1.428, "r²SCAN": -1.369, "PBEsol": -1.229, "LDA": -1.302, "one-shot HSE06": -1.352}, {"member": "polar orthorhombic (Pca2₁), (111), with 1 × (OH⁻ added on the polarisation's positive face and H⁺ added on its negative one)", "note": "Its record lists doubts. Its top is the polarisation's negative face.", "r²SCAN+rVV10": -1.231, "r²SCAN": -1.201, "PBEsol": -1.155, "LDA": -1.239, "one-shot HSE06": -1.293}], "agreement": {"margin": 0.03, "all methods": {"on_each_member's_sign": {"agree": 2, "disagree": 0}, "on_each_pair's_order": {"agree": 1, "disagree": 0}}, "r²SCAN against r²SCAN+rVV10": {"on_each_member's_sign": {"agree": 2, "disagree": 0}, "on_each_pair's_order": {"agree": 1, "disagree": 0}, "mean_difference": 0.0445, "mean_absolute_difference_as_percent_of_the_mean_size": 3.3, "mean_absolute_difference_in_changes_between_members_as_percent_of_their_mean_size": 14.7}, "PBEsol against r²SCAN+rVV10": {"on_each_member's_sign": {"agree": 2, "disagree": 0}, "on_each_pair's_order": {"agree": 1, "disagree": 0}, "mean_difference": 0.137, "mean_absolute_difference_as_percent_of_the_mean_size": 10.3, "mean_absolute_difference_in_changes_between_members_as_percent_of_their_mean_size": 62.4}, "LDA against r²SCAN+rVV10": {"on_each_member's_sign": {"agree": 2, "disagree": 0}, "on_each_pair's_order": {"agree": 1, "disagree": 0}, "mean_difference": 0.059, "mean_absolute_difference_as_percent_of_the_mean_size": 5.0, "mean_absolute_difference_in_changes_between_members_as_percent_of_their_mean_size": 68.0}, "one-shot HSE06 against r²SCAN+rVV10": {"on_each_member's_sign": {"agree": 2, "disagree": 0}, "on_each_pair's_order": {"agree": 1, "disagree": 0}, "mean_difference": 0.007, "mean_absolute_difference_as_percent_of_the_mean_size": 5.2, "mean_absolute_difference_in_changes_between_members_as_percent_of_their_mean_size": 70.1}}}]}